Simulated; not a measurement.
{"formula": "Hf3IrCu2Al3", "space_group": "P-62m", "property": "surface energy and work function", "of": {"face": "(1 0 -1 0)", "termination": "Hf, with Cu at 0.49 Å beneath it as cut"}, "method": {"name": "r²SCAN on a slab", "program": "dft", "known_error": "In our r²SCAN tests, work functions were 0.2 eV too low on average and up to 0.7 (37 faces of 16 crystals), and five elements' mean surface energies within 21% of measurement; compounds' are untested."}, "notes": ["The surface stress is rough: in our test on one face of a metal, it went from 0.8 to 1.9 N/m with the mesh and the thickness.", "The cut breaks 15.2 Hf–Al (2.96 Å), 15.2 Hf–Cu (2.81 Å), 15.2 Hf–Hf (3.36 Å) and 7.6 Cu–Al (2.49 Å) bonds per nm², for the two new faces together.", "The slab is bare and stoichiometric. A learned potential (PET-OMat) chose its cut and starting positions, from which r²SCAN relaxed it. A reconstruction may have been missed, and no other thickness was tried.", "The values leave out spin–orbit coupling."], "structure": {"cell": {"a": 6.482, "c": 4.067}, "sites": [["Hf", "3f", 0.4205, 0, 0], ["Ir", "1a", 0, 0, 0], ["Cu", "2d", "1/3", "2/3", 0.5], ["Al", "3g", 0.7529, 0, 0.5]], "relaxed_in": "r²SCAN", "starting_structure": "a calculated one from the Open Quantum Materials Database", "slab": {"atoms": 27, "thickness_A": 16.8, "surface_cell": {"a": 4.07, "b": 6.48, "gamma": 90.0}}}, "values": {"surface_energy_J_per_m2": 2.28, "work_function_eV": 3.49, "tensile_surface_stress_averaged_over_directions_N_per_m": 0.6, "outer_atoms_move_out_from_slab_middle_A": {"Hf": -0.2}}, "ground_state": {"method": "r²SCAN", "program": "dft", "energy_above_hull_meV_per_atom": 0, "magnetic_order": "none"}, "run_times": {"this_property": ["The learned potential PET-OMat, first guess at the structure, which DFT may not use (9 atoms): 6 s on 4 vCPUs (Intel Xeon).", "The learned potential PET-OMat, screening and relaxations of candidate slabs, 3 runs (at most 112 atoms): from 32 s (1 face) to 2.8 min (11 faces) on 16 vCPUs (AMD EPYC), summing to 4.3 min.", "r²SCAN relaxation in a fixed cell, 3 runs (cell with vacuum): from 51 s (27 atoms, 36 k-points, 5 steps) to 3.2 min (45 atoms, 25 k-points, 6 steps) on 16 vCPUs (Intel Xeon), summing to 6.1 min.", "r²SCAN single point, 3 runs (cell with vacuum): from 68 s (27 atoms, 81 k-points) to 5.2 min (45 atoms, 64 k-points) on 16 vCPUs (Intel Xeon), summing to 8.1 min.", "r²SCAN single point, 3 runs (9 atoms): from 55 s (1,296 k-points) to 3.7 min (1,664 k-points) on 4 vCPUs (Intel Xeon), summing to 8.1 min.", "Together these used 5.5 vCPU-hours.", "These runs were for 3 cuts of its faces together."]}}